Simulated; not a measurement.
{"formula": "ScCu2Sn2", "space_group": "I4/mmm", "property": "electric field gradients and quadrupole couplings", "method": {"name": "r²SCAN", "program": "dft", "known_error": "In our tests on 74 crystals, 83 quadrupole couplings of various elements lay typically 10% from the measured ones, and within 25% four times in five, though small ones can be far off."}, "notes": ["The gradients are for atoms at rest. Vzz is the tensor's principal value of largest size. A coupling is the size of eQVzz/h, for the isotope's tabulated quadrupole moment Q (Stone, IAEA, INDC(NDS)-0833, 2021).", "Spin–orbit coupling is left out, which can move the gradients at and beside Sn. In our tests it moved some heavy elements' by next to nothing, and Bi's in Bi₂Se₃ by over half.", "The remaining notes are on the crystal's structure and ground state.", "r²SCAN puts grey tin, the reference for Sn, about 0.1 eV per atom too far below white tin, the metal (against the real difference in Mehl et al., arXiv:2010.07168). So a metal's formation energy can be about 0.1 eV too high for each Sn atom, as our fit to measured intermetallics also finds, with a wide scatter. That changes its energy above the hull only where elemental Sn is a competing phase."], "caution": "Some of these results are doubtful; see the notes after them.", "values": {"sites": {"Sc": {"Vzz_1e21_V_per_m2": 1.73, "asymmetry": 0.0, "isotope": "45Sc", "quadrupole_coupling_size_MHz": 9.2, "highest_NQR_line_MHz": 1.97}, "Cu": {"Vzz_1e21_V_per_m2": 0.24, "asymmetry": 0.0, "Vzz_axis": "along c", "isotope": "63Cu", "quadrupole_coupling_size_MHz": 1.28, "highest_NQR_line_MHz": 0.642}, "Sn": {"Vzz_1e21_V_per_m2": 7.25, "asymmetry": 0.0}}}, "structure": {"cell": {"a": 4.086, "c": 11.596}, "sites": [["Sc", "2a", 0, 0, 0], ["Cu", "4d", 0, 0.5, 0.25], ["Sn", "4e", 0, 0, 0.3825]], "relaxed_in": "r²SCAN", "starting_structure": "a guess, made by putting other elements into a known structure and scaling its cell"}, "ground_state": {"method": "r²SCAN", "program": "dft", "energy_above_hull_meV_per_atom": 201, "magnetic_order": "none"}, "notes_on_the_results": {"notes": ["At Cu, a coarser mesh of k-points changes the gradient by 5%.", "By Löwdin's projections, Cu's d orbitals hold 9.77 electrons, and dxy + dx²−y² − (dxz + dyz)/2 − dz² is +0.02, with z along the axis of Vzz. These counts move charge from anions to cations, so they compare only between sites with like neighbours, and to about 0.03 electron. A positive imbalance makes Vzz more positive, but uneven p orbitals, which aren't counted, often outweigh it.", "At Sc and Sn, a coarser mesh of k-points may change the gradient by up to a quarter, or by 0.04 × 10²¹ V/m² where it is small."]}, "run_times": {"this_property": ["r²SCAN single point with electric field gradients, 2 runs (5 atoms): 17 s (1,944 k-points) and 33 s (4,000 k-points) on 4 vCPUs (AMD EPYC).", "r²SCAN single point (5 atoms, 864 k-points): 19 s on 4 vCPUs (AMD EPYC).", "Together these used 4.6 vCPU-minutes."]}}